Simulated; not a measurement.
{"formula": "MoO2F2", "space_group": "Pmc2_1", "property": "dielectric response", "method": {"name": "r²SCAN perturbation theory for the field, and r²SCAN+rVV10 finite displacements for the vibrations, at 0 K", "program": "dft", "known_error": "In our tests against measurements, in r²SCAN, electronic permittivities under 5, in transition metals' compounds, were typically 10% off (4 crystals), and static ones under 20 were 4% off (85, mostly measured at room temperature)."}, "notes": ["The indices and the reflectance, at normal incidence, hold well below the gap and above the vibrations, and the polarisability is by Clausius and Mossotti's relation. A single permittivity is a mean over directions, and the single index and the reflectance follow from the mean electronic permittivity. The principal indices are listed lowest first, and the birefringence is their spread.", "Tensors have x along a and y in the plane of a and b, and a Born tensor is that of the atom at its site's listed position, with a row for each direction of the field. An element's sites are numbered in the structure's order.", "The listed frequencies are harmonic, at Γ and transverse, with each degenerate set given once, and a negative one is imaginary. Stability away from Γ wasn't calculated.", "The static permittivity is for a cell that keeps its shape, so it leaves out any part from a piezoelectric strain.", "The remaining notes are on the crystal's structure and ground state.", "In a wide-gap oxide of Ti, V, Nb, Ta, Mo or W, the gap in r²SCAN+rVV10 is typically 0 to 15% below the measured edge of absorption, by our tests."], "caution": "Some of these results are doubtful; see the notes after them.", "structure": {"cell": {"a": 6.38, "b": 3.944, "c": 7.793}, "sites": [["Mo", "2a", 0, 0.0614, 0], ["O", "2a", 0, 0.0063, 0.219], ["O", "2a", 0, 0.4935, 0.9765], ["F", "4c", 0.278, 0.0289, 0.4558]], "relaxed_in": "r²SCAN+rVV10", "starting_structure": "a calculated one from the Alexandria database"}, "values": {"static_permittivity": 4.12, "electronic_permittivity": 2.55, "ionic_permittivity": 1.56, "refractive_index": 1.6, "principal_refractive_indices": [1.389, 1.681, 1.705], "birefringence": 0.316, "reflectance_below_the_gap": 0.053, "electronic_polarisability_Å3_per_formula_unit": 7.99, "static_permittivity_tensor": [[2.31, 0, 0], [0, 4.72, 0], [0, 0, 5.31]], "electronic_permittivity_tensor": [[1.93, 0, 0], [0, 2.82, 0], [0, 0, 2.91]], "born_charges_e": [{"site": "Mo", "mean": 5.39, "tensor": [[3.4, 0, 0], [0, 6.2, -0.23], [0, -0.87, 6.56]]}, {"site": "O1", "mean": -1.89, "tensor": [[-0.37, 0, 0], [0, -0.79, 0.5], [0, 0.58, -4.51]]}, {"site": "O2", "mean": -1.79, "tensor": [[-0.36, 0, 0], [0, -4.21, 0.23], [0, 0.73, -0.81]]}, {"site": "F", "mean": -0.85, "tensor": [[-1.33, -0.19, 0.19], [-0.3, -0.6, 0.12], [0.3, 0.09, -0.62]]}], "infrared_active_frequencies_cm-1": [77, 176, 184, 198, 202, 206, 233, 247, 281, 285, 321, 354, 374, 377, 673, 674, 705, 799, 863, 893, 1030], "permittivity_that_each_adds": [0.01, 0.02, 0.02, 0.0, 0.02, 0.0, 0.05, 0.05, 0.0, 0.2, 0.15, 0.1, 0.05, 0.02, 0.03, 0.02, 0.11, 0.33, 0.31, 0.08, 0.0], "other_optical_frequencies_cm-1": [-20, 89, 200, 328, 378, 694], "highest_polar_longitudinal_frequency_cm-1": 1030}, "ground_state": {"method": "r²SCAN+rVV10", "program": "dft", "energy_above_hull_meV_per_atom": 61, "magnetic_order": "none"}, "notes_on_the_results": {"notes": ["Light that passes straight through the layers has indices of 1.681 and 1.705, which differ by 0.024.", "For a field straight across the layers the static permittivity is 2.31. Of the 1.56 that the ions add to the mean permittivity, 0.33 comes from the vibration at 799 cm⁻¹ (kinetic energy 87% O and 13% Mo), 0.31 from that at 863 cm⁻¹ (88% O and 12% Mo) and 0.20 from that at 285 cm⁻¹ (52% O, 26% F and 22% Mo).", "The lowest optical vibration's kinetic energy is 67% F and 30% O, and the highest one's 90% O.", "The lowest frequency is too near zero to tell whether the crystal would distort, since for such a vibration a real one under 30 cm⁻¹ can't be told from an imaginary one.", "By site, the lowest vibration's kinetic energy is 67% F and 30% O1.", "The remaining notes are on the crystal's structure and ground state.", "The crystal lies 61 meV per atom above another structure of this formula, one from Alexandria in space group Cmcm."]}, "run_times": {"this_property": ["r²SCAN+rVV10 finite-difference Γ-point phonons with their ground state (10 atoms, 54 k-points): 50 s on 16 vCPUs (Intel Xeon).", "r²SCAN DFPT permittivity and Born charges with their ground state (10 atoms, 54 k-points, further k-points of its own for the field's response): 13 s on 16 vCPUs (AMD EPYC).", "Together these used 17 vCPU-minutes."]}}